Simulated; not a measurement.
{"formula": "CsKAuP", "space_group": "P2_1/m", "property": "relaxed structure and formation energy", "method": {"name": "r²SCAN+rVV10", "program": "dft"}, "notes": ["The values with spin–orbit coupling rest on a further run, with no atom moved. All the others leave it out.", "The hull is built from a list of measured and predicted phases of these elements, in the same method. Most of those were relaxed by a learned potential and then loosely by DFT, which in a few left the potential's cell as it was.", "In our tests the cohesive energies of 22 transition metals missed by 0.4 eV per atom on average, and a compound carries its elements' errors in proportion.", "The formation energy is relative to bcc Cs, bcc K, fcc Au and black P (measured enthalpies usually start from red P or else from white P, which lies higher).", "Our list of phases has no other structure of this formula, so none was compared."], "caution": "Some of these results are doubtful; see the notes after them.", "values": {"formation_energy_eV_per_atom": -0.57, "energy_above_hull_meV_per_atom": 14, "cohesive_energy_eV_per_atom": 2.84, "band_gap_eV": 0.98, "gap_is_direct": true, "least_direct_gap_eV": 0.98, "density_g_per_cm3": 5.41, "volume_Å3_per_atom": 30.7, "magnetic_order": "none", "formation_energy_with_spin_orbit_eV_per_atom": -0.568, "band_gap_with_spin_orbit_eV": 0.91, "least_direct_gap_with_spin_orbit_eV": 0.91, "dimensions_of_bonding": 3, "is_polar": false, "nearest_neighbours_Å": {"Au–P": 2.4, "K–P": 3.37, "Cs–K": 3.52}, "neighbours": {"Cs": "5 K (4 at 3.52 to 3.88 and 1 at 4.38 Å), 4 P (1 at 3.57, 1 at 3.70 and 2 at 3.96 Å), 4 Au (2 at 3.59 and 2 at 3.67 Å) and 2 Cs at 3.83 Å [1 more P at 4.66 Å]", "K": "4 P (1 at 3.37, 2 at 3.49 and 1 at 3.53 Å), 4 Au (2 at 3.50 and 2 at 4.26 Å), 5 Cs (4 at 3.52 to 3.88 and 1 at 4.38 Å) and 2 K at 3.99 Å", "Au": "2 P at 2.40 Å (180° apart), 2 Au at 3.13 Å, 2 K at 3.50 Å and 4 Cs (2 at 3.59 and 2 at 3.67 Å)", "P": "2 Au at 2.40 Å (81° apart), 4 K (1 at 3.37, 2 at 3.49 and 1 at 3.53 Å) and 4 Cs (1 at 3.57, 1 at 3.70 and 2 at 3.96 Å)"}, "lowest_mixture_of_other_formulas": [{"formula": "Cs2AuP", "space_group": "Cmcm", "share_of_atoms": 0.5, "formation_energy_eV_per_atom": -0.59, "structure_is_by_analogy": true}, {"formula": "K2AuP", "space_group": "Cmcm", "share_of_atoms": 0.5, "formation_energy_eV_per_atom": -0.578, "structure_is_from": "the Materials Project"}], "energy_above_that_mixture_meV_per_atom": 14}, "structure": {"cell": {"a": 6.178, "b": 6.268, "c": 6.696, "beta": 108.69}, "sites": [["Cs", "2e", 0.4474, 0.25, 0.8268], ["K", "2e", 0.8031, 0.25, 0.5079], ["Au", "2a", 0, 0, 0], ["P", "2e", 0.2044, 0.25, 0.2654]], "relaxed_in": "r²SCAN+rVV10", "before_relaxation": {"source": "a calculated one from the Open Quantum Materials Database", "space_group": "P2_1/m", "cell": {"a": 6.471, "b": 6.557, "c": 6.486, "beta": 107.42}, "sites": [["Cs", "2e", 0.47, 0.25, 0.8179], ["K", "2e", 0.8272, 0.25, 0.4859], ["Au", "2a", 0, 0, 0], ["P", "2e", 0.2159, 0.25, 0.2471]]}}, "notes_on_the_results": {"notes": ["DFT reaches this structure both by itself and after a learned potential has taken the relaxation's first steps. No distortion of lower symmetry was looked for, except any that an order of spins or orbitals brings, so the crystal may be unstable against one.", "No moments survive from a start with parallel spins.", "The band gap is direct, at the zone-boundary point k = (0, 0, 0.5). Here k is in the reciprocal axes of the conventional cell.", "At its size, the gap in r²SCAN+rVV10 is typically 20 to 40% too narrow, by our tests, and can be under half the real one."], "on_the_method": {"known_error": "On compounds with a large volume per atom in our tests, it missed measured formation enthalpies by 0.06 eV per atom and volumes by 1.7% on average. Its competing phases and elements may have used any of our builds. Put on one zero, their energies agreed within 0.13 meV per atom in nine of ten, but about one magnetic run in fifty ended in another state."}}, "run_times": {"relaxation_and_ground_state": ["The learned potential PET-MAD, first guess at the structure, which DFT may not use (8 atoms): 10 s on 4 vCPUs (AMD EPYC).", "r²SCAN+rVV10 single point, 4 runs (8 atoms): from 4 s (24 k-points) to 11 s (36 k-points, spin-polarised) on 4 vCPUs, summing to 32 s.", "r²SCAN+rVV10 relaxation, 2 runs (8 atoms, 5 steps): 11 s (3×3×3 k-mesh) and 14 s (36 k-points) on 4 vCPUs (Intel Xeon).", "r²SCAN+rVV10 single point with band energies (8 atoms, 36 k-points, bands at 114 k-points): 8 s on 16 vCPUs (Intel Xeon).", "r²SCAN+rVV10 single point with band energies (8 atoms, 36 k-points, bands at 23 k-points): 18 s on 4 vCPUs (Intel Xeon).", "r²SCAN+rVV10+SOC single point with band energies (8 atoms, 24 k-points, bands at 11 k-points): 11 s on 16 vCPUs (Intel Xeon).", "Together these used 11 vCPU-minutes."]}}